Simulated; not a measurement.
{"formula": "Y2Pd4CuGa3", "space_group": "P-4m2", "property": "electric field gradients and quadrupole couplings", "method": {"name": "r²SCAN", "program": "our DFT code", "known_error": "In our tests on 74 crystals, 83 quadrupole couplings of various elements lay typically 10% from the measured ones, and within 25% four times in five, though small ones can be far off."}, "notes": ["The gradients are for atoms at rest. Vzz is the tensor's principal value of largest size. A coupling is the size of eQVzz/h, for the isotope's tabulated quadrupole moment Q (Stone, IAEA, INDC(NDS)-0833, 2021). A site's number counts its element's sites in the structure's order."], "caution": "Some of these results are doubtful; see the notes after them.", "structure": {"cell": {"a": 4.025, "c": 11.067}, "sites": [["Y", "2g", 0, 0.5, 0.2618], ["Pd", "1a", 0, 0, 0], ["Pd", "1b", 0.5, 0.5, 0], ["Pd", "2g", 0, 0.5, 0.6427], ["Cu", "1c", 0.5, 0.5, 0.5], ["Ga", "1d", 0, 0, 0.5], ["Ga", "2g", 0, 0.5, 0.8654]], "relaxed_in": "r²SCAN", "starting_structure": "a calculated one from the Alexandria database"}, "values": {"sites": {"Y": {"Vzz_1e21_V_per_m2": 3.91, "asymmetry": 0.16}, "Pd1": {"Vzz_1e21_V_per_m2": 1.24, "asymmetry": 0.0, "isotope": "105Pd", "quadrupole_coupling_size_MHz": 19.9, "highest_NQR_line_MHz": 5.96}, "Pd2": {"Vzz_1e21_V_per_m2": 1.42, "asymmetry": 0.0, "isotope": "105Pd", "quadrupole_coupling_size_MHz": 22.6, "highest_NQR_line_MHz": 6.78}, "Pd3": {"Vzz_1e21_V_per_m2": -4.54, "asymmetry": 0.96, "isotope": "105Pd", "quadrupole_coupling_size_MHz": 72.5, "highest_NQR_line_MHz": 19.3}, "Cu": {"Vzz_1e21_V_per_m2": -1.14, "asymmetry": 0.0, "Vzz_axis": "along c", "isotope": "63Cu", "quadrupole_coupling_size_MHz": 6.05, "highest_NQR_line_MHz": 3.02}, "Ga1": {"Vzz_1e21_V_per_m2": -4.68, "asymmetry": 0.0, "isotope": "69Ga", "quadrupole_coupling_size_MHz": 19.3, "highest_NQR_line_MHz": 9.67}, "Ga2": {"Vzz_1e21_V_per_m2": -5.28, "asymmetry": 0.05, "isotope": "69Ga", "quadrupole_coupling_size_MHz": 21.8, "highest_NQR_line_MHz": 10.9}}}, "ground_state": {"method": "r²SCAN", "program": "our DFT code", "energy_above_hull_meV_per_atom": 41, "magnetic_order": "none"}, "notes_on_the_results": {"notes": ["By Löwdin's projections, Cu's d orbitals hold 9.74 electrons, and dxy + dx²−y² − (dxz + dyz)/2 − dz² is −0.01, with z along the axis of Vzz. These counts move charge from anions to cations, so they compare only between sites with like neighbours, and to about 0.03 electron. A positive imbalance makes Vzz more positive, but uneven p orbitals, which aren't counted, often outweigh it.", "The gradient at Pd1, Pd2 and Pd3 is what is left of large parts that cancel. In our repeats of gradients over 0.3 × 10²¹ V/m² that passed our other checks, our DFT code's and VASP's sizes differed by over a quarter at 3 of 36 sites of Pd and 12 of 55 of Pt.", "At Y, Pd1, Pd2, Pd3, Ga1 and Ga2, a coarser mesh of k-points may change the gradient by up to a quarter, or by 0.04 × 10²¹ V/m² where it is small.", "Where the asymmetry is near 1, Vzz's sign and axis say little."]}, "run_times": {"this_property": ["Our DFT code, r²SCAN single point with electric field gradients (10 atoms, 2,250 k-points): 33 s on 16 vCPUs (AMD EPYC).", "Our DFT code, r²SCAN single point with electric field gradients (10 atoms, 968 k-points): 63 s on 4 vCPUs (AMD EPYC).", "Our DFT code, r²SCAN single point (10 atoms, 486 k-points): 48 s on 4 vCPUs (AMD EPYC).", "Together these used 16 vCPU-minutes."]}}